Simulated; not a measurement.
{"formula": "CsGa3S5", "space_group": "P2_1/c", "property": "orbital make-up of the electronic states", "method": {"name": "r²SCAN+rVV10, with Löwdin's projections of the states", "program": "our DFT code", "known_error": "In our tests on 61 crystals, our DFT code and VASP agreed within 0.05 eV on a centre and 1 point on a share nine times in ten, but another choice of orbitals often changes a share by 10 to 60% of itself, and typically moves a centre by 0.1 eV, or by 0.3 for an early metal's d and 0.7 for a metal's p."}, "notes": ["Our DFT code projects the states on free atoms' orbitals, made orthogonal by Löwdin's method, and our own script averages over energy, so counts and shares are approximate.", "A shell's centre is the mean energy of the middle 80% of its filled states, over all its element's atoms, and its marks are the means around their 10% and 90% points. Its count includes its share of the bonds, so a formally empty shell has one too.", "Energies are from the valence-band top, and states are counted down to −17 eV. A shell may have gaps between its marks, so its centre is a mean and needn't be a level. Weight in a distant band can pull a mark far out, and the centre too.", "The shares of the highest filled and the lowest empty state are means over any states that are degenerate with them. Those within 0.3 eV can differ, since a flatter band nearby can outweigh that state.", "The rest of the states lies in shells that aren't named, such as most elements' outer s, or in no orbital, as between the atoms. At the lowest empty state it is so large that the named shells are a poor description. Most metals' empty p shells aren't projected on, so their neighbours' counts and shares take in part of that weight.", "The empty d shell of Cs isn't projected on, so the other atoms' shares take in part of that weight.", "These states are calculated without spin–orbit coupling, which would split Cs 5p.", "The remaining notes are on the crystal's structure and ground state.", "The gap in r²SCAN+rVV10 is typically 20 to 30% too narrow, by our tests."], "structure": {"cell": {"a": 10.623, "b": 12.724, "c": 6.922, "beta": 91.06}, "sites": [["Cs", "4e", 0.1399, 0.0796, 0.3677], ["Ga", "4e", 0.1646, 0.7001, 0.4846], ["Ga", "4e", 0.3687, 0.038, 0.897], ["Ga", "4e", 0.4843, 0.724, 0.262], ["S", "4e", 0.0588, 0.6996, 0.7653], ["S", "4e", 0.1786, 0.534, 0.3713], ["S", "4e", 0.3344, 0.1908, 0.7479], ["S", "4e", 0.3572, 0.7089, 0.9936], ["S", "4e", 0.4543, 0.0505, 0.2118]], "relaxed_in": "r²SCAN+rVV10", "starting_structure": "a calculated one from the Materials Project"}, "values": {"filled_shells": {"Cs 5p": {"electrons_per_atom": 6.0, "centre_eV": -7.15, "lower_mark_eV": -7.5, "upper_mark_eV": -6.9}, "Ga 4s": {"electrons_per_atom": 0.9, "centre_eV": -7.26, "lower_mark_eV": -13.2, "upper_mark_eV": -3.9}, "Ga 4p": {"electrons_per_atom": 1.7, "centre_eV": null, "lower_mark_eV": null, "upper_mark_eV": -1.6}, "S 3p": {"electrons_per_atom": 4.7, "centre_eV": -2.02, "lower_mark_eV": -5.3, "upper_mark_eV": -0.4}}, "shares_within_0.3_eV_of_the_valence_band_top_percent": {"S 3p": 96, "Ga 4p": 1, "the rest": 3}, "shares_within_0.3_eV_of_the_conduction_band_bottom_percent": {"Ga 4s": 37, "S 3p": 27, "Ga 4p": 15, "the rest": 21}, "shares_of_the_highest_filled_state_percent": {"S 3p": 98, "the rest": 2}, "shares_of_the_lowest_empty_state_percent": {"Ga 4s": 34, "S 3p": 18, "the rest": 48}}, "ground_state": {"method": "r²SCAN+rVV10", "program": "our DFT code", "energy_above_hull_meV_per_atom": 0, "magnetic_order": "none"}, "notes_on_the_results": {"notes": ["Part of Ga 4p lies far down, among the s bands, which pull its lower mark down to −12.7 eV, and can pull its centre too, which comes out at −5.73 eV, so neither is given as a value.", "The highest energy at which Cs 5p holds most of the states is −6.96 eV, and the next band begins 0.25 eV above that."]}, "run_times": {"this_property": ["Our DFT code, r²SCAN+rVV10 single point with density of states (36 atoms, 36 k-points, 240-point k-mesh for the density of states): 2.7 min on 16 vCPUs (AMD EPYC)."]}}